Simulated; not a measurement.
{"formula": "La5Mg2In", "space_group": "I4/mmm", "property": "magnetic ground state among collinear orders", "method": {"name": "r²SCAN", "program": "dft", "known_error": "On metals with no moment on V to Ni or in an f shell in our tests, it told rightly whether a magnet has a net moment or is an antiferromagnet in 4 of 7, gave moments to 7 of 18 that have no magnetic order, and made weak magnets' moments several times too large. Its competing phases and elements may have used any of our builds. Put on one zero, their energies agreed within 0.13 meV per atom in nine of ten, but about one magnetic run in fifty ended in another state."}, "notes": ["The moments are spins alone, and a site's is that within a sphere whose radius is about 0.4 of its atom's shortest bond.", "A label such as La1 counts that element's sites, in the structure's order."], "caution": "Some of these results are doubtful; see the notes after them.", "structure": {"cell": {"a": 8.35, "c": 7.47}, "sites": [["La", "2a", 0, 0, 0], ["La", "8f", 0.25, 0.25, 0.25], ["Mg", "4c", 0, 0.5, 0], ["In", "2b", 0, 0, 0.5]], "relaxed_in": "r²SCAN", "starting_structure": "a calculated one from the Alexandria database"}, "values": {"magnetic_order": "antiferromagnetic", "kind_of_order_is_decided_in_this_method": true, "net_moment_μB_per_formula_unit": 0.0, "site_moments_μB": {"La1": [0.36, -0.36]}, "list_of_orders": [{"order": "the ground state's order (spins opposed in all of the La1–La1 pairs at 6.99 Å)", "energy_meV_per_magnetic_atom": -8.7}, {"order": "no moments", "energy_meV_per_magnetic_atom": 0}]}, "ground_state": {"method": "r²SCAN", "program": "dft", "energy_above_hull_meV_per_atom": 81}, "notes_on_the_results": {"notes": ["By their coarse meshes of k-points, the list's energies can be several meV off.", "Spins are opposed in all of the La1–La1 pairs at 6.99 Å and in none at 7.47 Å. The spins form alternating (100) layers, 4.2 Å apart. DFT often gives a metal weak moments that the real one lacks, so this one's may not be real.", "This is the lowest state found from ten collinear starts. The list's distances and energies, per magnetic atom, are from rougher runs with fewer k-points, on the structure relaxed from parallel spins. With the full k-points, and relaxed only where that promised a gain, this state lies 8.7 meV per magnetic atom below the state without moments. Relaxing this order promised next to no gain, so its structure is the one to which the parallel start relaxed. The atoms that count as magnetic here are 1/5 of the La."]}}